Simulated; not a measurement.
{"formula": "La3GaSi3", "space_group": "Imm2", "property": "electric field gradients and quadrupole couplings", "method": {"name": "r²SCAN", "program": "dft", "known_error": "In our tests on 74 crystals, none a known magnet or with a U, 83 quadrupole couplings lay typically 10% from the measured ones, but small ones can be far off, and in four salts with nearly degenerate d orbitals Fe's Mössbauer splittings were mostly 1.6 to 3 times too large."}, "notes": ["The gradients are for atoms at rest. Vzz is the tensor's principal value of largest size. A coupling is the size of eQVzz/h, for the isotope's tabulated quadrupole moment Q (Stone, IAEA, INDC(NDS)-0833, 2021). A site's number counts its element's sites in the structure's order.", "The gradients are those of the magnetic state, whose order, uneven filling of the orbitals or slight distortion can give a site a gradient or an asymmetry that the structure's symmetry forbids. Where it makes a site's atoms differ, the largest is given. An NQR line leaves out the hyperfine field of that order, which would split it.", "The remaining notes are on the crystal's structure and ground state.", "r²SCAN can give a metal moments that are too large, or that the real one lacks, and can choose the wrong order."], "caution": "Some of these results are doubtful; see the notes after them.", "values": {"sites": {"La1": {"Vzz_1e21_V_per_m2": 2.53, "asymmetry": 0.67, "isotope": "139La", "quadrupole_coupling_size_MHz": 12.6, "highest_NQR_line_MHz": 2.57}, "La2": {"Vzz_1e21_V_per_m2": -2.61, "asymmetry": 0.38, "isotope": "139La", "quadrupole_coupling_size_MHz": 13.0, "highest_NQR_line_MHz": 2.75}, "La3": {"Vzz_1e21_V_per_m2": -4.12, "asymmetry": 0.4, "isotope": "139La", "quadrupole_coupling_size_MHz": 20.5, "highest_NQR_line_MHz": 4.33}, "Ga": {"Vzz_1e21_V_per_m2": -2.62, "asymmetry": 0.29, "Vzz_axis": "along b", "isotope": "69Ga", "quadrupole_coupling_size_MHz": 10.8, "highest_NQR_line_MHz": 5.5}, "Si1": {"Vzz_1e21_V_per_m2": -2.81, "asymmetry": 0.83}, "Si2": {"Vzz_1e21_V_per_m2": -2.21, "asymmetry": 0.37}, "Si3": {"Vzz_1e21_V_per_m2": -3.05, "asymmetry": 0.43}}}, "structure": {"cell": {"a": 4.059, "b": 4.54, "c": 18.639}, "sites": [["La", "2a", 0, 0, 0], ["La", "2a", 0, 0, 0.3698], ["La", "2b", 0, 0.5, 0.6822], ["Ga", "2b", 0, 0.5, 0.2491], ["Si", "2a", 0, 0, 0.5466], ["Si", "2a", 0, 0, 0.8231], ["Si", "2b", 0, 0.5, 0.1185]], "relaxed_in": "r²SCAN", "starting_structure": "a calculated one from the Alexandria database"}, "ground_state": {"method": "r²SCAN", "program": "dft", "energy_above_hull_meV_per_atom": 7, "magnetic_order": "ferromagnetic", "kind_of_order_is_decided_in_this_method": false}, "notes_on_the_results": {"notes": ["By Löwdin's projections, Ga's p orbital along the axis of Vzz holds 0.90 electrons, and the two across it 0.74 each on average. These counts move charge from anions to cations, so they compare only between sites with like neighbours, and to about 0.03 electron. In our tests an imbalance of under 0.2 electron followed the gradient poorly.", "At La1, La2, La3, Si1, Si2 and Si3, a coarser mesh of k-points may change the gradient by up to a quarter, or by 0.04 × 10²¹ V/m² where it is small.", "Where the asymmetry is near 1, Vzz's sign and axis say little.", "The remaining notes are on the crystal's structure and ground state.", "The magnetic order is undecided, since the lowest states are too close to rank with confidence."]}, "run_times": {"this_property": ["r²SCAN single point with electric field gradients, 2 runs (7 atoms, spin-polarised): 72 s (1,296 k-points) and 2.1 min (2,688 k-points) on 16 vCPUs (AMD EPYC).", "r²SCAN single point (7 atoms, 512 k-points, spin-polarised): 38 s on 16 vCPUs (AMD EPYC).", "Together these used 63 vCPU-minutes."]}}